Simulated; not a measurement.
{"formula": "Na5Nd4Ge4O16F", "space_group": "I-4", "property": "band gap", "method": {"name": "HSE06, without phonons or spin–orbit coupling", "program": "our DFT code"}, "notes": ["Real 4f levels can lie within the gap, and absorb light below it.", "The remaining notes are on the crystal's structure and ground state.", "Nd is calculated as trivalent, with its 4f electrons held in the core, so their moment and levels are left out. Its PAW file is pslibrary's, regenerated with an added f projector that was set by agreement with VASP."], "values": {"band_gap_eV": 5.62, "gap_type": "direct", "valence_top_at": "Γ", "conduction_bottom_at": "Γ", "least_direct_gap_eV": 5.62}, "structure": {"cell": {"a": 12.043, "c": 5.692}, "sites": [["Na", "2a", 0, 0, 0], ["Na", "8g", 0.0873, 0.3953, 0.4749], ["Nd", "8g", 0.1156, 0.8182, 0.4741], ["Ge", "8g", 0.1026, 0.2479, 0.9894], ["O", "8g", 0.0345, 0.2167, 0.7249], ["O", "8g", 0.0463, 0.1731, 0.2234], ["O", "8g", 0.1071, 0.3912, 0.0412], ["O", "8g", 0.2044, 0.7603, 0.078], ["F", "2b", 0, 0, 0.5]], "relaxed_in": "r²SCAN", "starting_structure": "a calculated one from the Materials Project"}, "ground_state": {"method": "r²SCAN", "program": "our DFT code", "energy_above_hull_meV_per_atom": 4, "band_gap_eV": 4.59, "magnetic_order_without_4f_moments": "none"}, "notes_on_the_results": {"on_the_method": {"known_error": "In our tests on crystals other than halides to which it gave 4 to 6 eV, HSE06 missed 14 measured band gaps by 0.4 eV on average, nearly always too narrow, and 28 edges of absorption by as much, either way."}}, "run_times": {"this_property": ["Our DFT code, HSE06 single point with band energies (30 atoms, 24 k-points, bands at 1 k-point): 2.8 min on 16 vCPUs (AMD EPYC)."]}}